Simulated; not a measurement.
{"formula": "Y2ScNi9", "space_group": "R-3m", "property": "magnetocrystalline anisotropy and orbital moments", "method": {"name": "r²SCAN with spin–orbit coupling, in the projected form, by second variation, summed by tetrahedra, without the spins' canting", "program": "dft", "known_error": "On 20 ferromagnetic metals in our tests, given their measured structures and orders, it had the measured easy direction for 16 and the anisotropy constant within a factor of two for 10, but another order can reverse its sign. r²SCAN has no unique form for spins that can tilt. On 60 random magnets with small cells, in the DFT code but with smearing, older PAW data and coarser k-meshes, the spin–orbit part in its multicollinear form, which we trust less, differed from the projected form's by a median of 21%, and had the other sign for 6."}, "notes": ["The anisotropy is for 0 K, and includes the dipolar energy. We haven't tested the orbital moments against measurements.", "An element's sites are numbered as they come in the structure."], "caution": "The crystal's structure or ground state is in some doubt; see the notes after the results.", "structure": {"cell": {"a": 4.869, "c": 24.111}, "sites": [["Y", "6c", 0, 0, 0.1371], ["Sc", "3a", 0, 0, 0], ["Ni", "3b", 0, 0, 0.5], ["Ni", "6c", 0, 0, 0.3333], ["Ni", "18h", 0.1662, 0.8338, 0.2531]], "relaxed_in": "r²SCAN", "starting_structure": "a calculated one from the Alexandria database"}, "values": {"anisotropy_constant_MJ_per_m3": -0.3, "anisotropy_energy_meV_per_magnetic_atom": -0.039, "easy_plane_at_right_angles_to": "c", "direction_is_clear_of_the_k_point_error": true, "spin_magnetisation_T": 0.15, "orbital_moments_μB": {"spins along c": {"Y": -0.003, "Sc": -0.006, "Ni1": 0.005, "Ni2": 0.019, "Ni3": 0.02}, "spins along a": {"Y": -0.003, "Sc": -0.005, "Ni1": 0.005, "Ni2": 0.031, "Ni3": 0.023}}}, "ground_state": {"method": "r²SCAN", "program": "dft", "energy_above_hull_meV_per_atom": 47, "magnetic_order": "ferromagnetic", "kind_of_order_is_decided_in_this_method": false}, "notes_on_the_results": {"notes": ["Spin–orbit coupling is added to the collinear state by second variation. In r²SCAN the spin moments within atomic spheres are Y −0.05, Sc −0.09, Ni1 0.11, Ni2 0.42, Ni3 0.32 μB.", "The spins lie in the plane at right angles to c. Along c they cost 0.0390 meV per magnetic atom more, so K = −0.303 MJ/m³, to within about 0.051 from the k-points and how they are summed.", "In meV per magnetic atom, the energy along a less that along c is made of −0.0260 from spin–orbit coupling in second variation with smearing, −0.0131 from removing the smearing and +0.0002 from the dipolar fields between the atoms (without a sample's shape). Half the change in each element's spin–orbit energy is Y +0.0016, Sc +0.0002, Ni −0.0273. That splits what two elements cause together equally between them, and would add up to the first part if second order were exact. The shares leave out what removing the smearing adds, so they are at best a rough guide to which element causes the anisotropy.", "Orbital moments are means over a site's atoms, projected on orthogonalised (Löwdin) atomic orbitals, in second variation, and positive where parallel to the atom's spin.", "The anisotropy field 2|K|/M would be 5.0 T, but no field, magnetic hardness or energy product is given as a value where μ₀M is under 0.2 T.", "The dipolar part is summed over the spin density of the run without spin–orbit coupling. It leaves out each atom's field on itself, taking an atom to be all the points that lie nearest to it.", "In its projected form, r²SCAN sees the spin density only along the direction that is being tested, so a tilt of the spins away from that direction has no exchange field. Symmetry lets the spins cant when they lie along some of these directions. The projected form leaves out the energy of that canting, which can exceed the whole anisotropy, and reverse its sign.", "The finest k-mesh has 2,048 points. The directions' energies are summed on it by tetrahedra, which have no smearing but converge more slowly with the k-mesh. The density, the spin and orbital moments and the elements' shares have a Gaussian smearing of 0.1 eV. The PAW data and the cutoff, of 528 eV, are the defaults of the DFT code.", "The remaining notes are on the crystal's structure and ground state.", "The magnetic order is undecided, since the lowest states are too close to rank with confidence. DFT often gives a metal weak moments that the real one lacks, so this one's may not be real."]}, "run_times": {"this_property": ["r²SCAN single point (12 atoms, 256 k-points, spin-polarised): 87 s on 4 vCPUs (Intel Xeon).", "NumPy and SciPy, dipolar sum over the spin density: 17 s on 4 vCPUs (Intel Xeon).", "r²SCAN single point with force-theorem magnetic anisotropy, continued from the converged state (12 atoms, 256 k-points, 2,048-point k-mesh for the non-self-consistent bands, spin-polarised): 13 min on 4 vCPUs (Intel Xeon).", "Together these used 60 vCPU-minutes."]}}